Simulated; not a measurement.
{"formula": "PbTiF6", "space_group": "R-3m", "property": "refractive index and optical absorption", "method": {"name": "r²SCAN by independent particles, moved to HSE06's gap, without excitons, local fields, phonons or spin–orbit coupling", "program": "dft", "known_error": "In our tests on 54 crystals with direct gaps over 1.2 eV, it missed the refractive index measured below the gap by 3% on average, while Abbe numbers were about a quarter too high, and absorption near the edge was often only half the measured."}, "notes": ["If p, d or f levels of Pb form a band edge, spin–orbit coupling mixes them, which can brighten a weak or forbidden transition, though not one that parity forbids.", "The onsets share the error of HSE06's gap. We have no test on such crystals, and in our tests on other compounds of early transition metals HSE06 was usually wider than the measured gap, mostly an edge of absorption, by 0.4 to 1.0 eV.", "In our tests on five halides of Tl or Pb, HSE06's gap with the coupling was 0.4 to 1.0 eV narrower than the measured one.", "Coordinates of k are in the reciprocal axes of the conventional cell.", "The remaining notes are on the crystal's structure and ground state.", "The gap of a halide in r²SCAN is typically 25 to 35% too narrow, by our tests."], "caution": "Some of these results are doubtful; see the notes after them.", "values": {"refractive_index_at_long_wavelengths": 1.75, "electronic_permittivity": 3.06, "refractive_index_at_589_nm": 1.77, "refractive_index_at_589_nm_by_polarisation": {"across c": 1.76, "along c": 1.8}, "birefringence_at_long_wavelengths": 0.036, "birefringence_at_589_nm": 0.038, "abbe_number": 41, "onset_of_direct_absorption_at_1_per_μm_eV": 6.11, "onset_above_band_gap_eV": 0.1, "onset_of_direct_absorption_at_10_per_μm_eV": 6.19, "direct_absorption_at_589_nm_per_μm": 0, "efficiency_of_an_ideal_solar_cell_0.5_μm_thick_by_direct_absorption_percent": 0.0}, "structure": {"cell": {"a": 7.214, "c": 7.045}, "sites": [["Pb", "3a", 0, 0, 0], ["Ti", "3b", 0, 0, 0.5], ["F", "18h", 0.1191, 0.8809, 0.6605]], "relaxed_in": "r²SCAN", "starting_structure": "a guess, made by putting other elements into another crystal's structure, and relaxing or resizing it with learned potentials"}, "ground_state": {"method": "r²SCAN", "program": "dft", "energy_above_hull_meV_per_atom": 0, "magnetic_order": "none"}, "notes_on_the_results": {"notes": ["Every transition is moved up by 1.24 eV, which makes the least direct gap 6.11 eV, as in HSE06. The band gap in HSE06 is 6.01 eV, and without phonons nothing is absorbed between the two.", "The transition across r²SCAN's least direct gap, at the zone-boundary point k = (0, 1, 0.5), is weak: its Kane energy 2|p|²/m is 0.94 eV, as a mean over polarisations (0.00 across c and 2.8 along c). The first transition at that point whose mean Kane energy is 1 eV or more lies 1.50 eV higher. But absorption is strong just above that gap, so the transition across the least direct gap doesn't describe the edge.", "The polarisations' onsets lie close together: their spread, from where one reaches 1 per μm to where all do, is 0.06 eV.", "Up to 13 eV, the mean ε₂, smoothed by 0.1 eV, has peaks of 3.4 at 7.6 eV, 6.5 at 9.0 eV and 5.1 at 9.9 eV.", "Spin–orbit coupling, which is left out, narrows the least direct gap by 0.11 eV, and may move the onsets by as much."]}, "run_times": {"this_property": ["HSE06 single point with band energies (8 atoms, 54 k-points, bands at 5 k-points): 19 s on 16 vCPUs (Intel Xeon).", "r²SCAN single point with independent-particle optics (8 atoms, 160 k-points, 63 bands, k·p interpolation between the k-points): 22 s on 4 vCPUs (Intel Xeon).", "r²SCAN single point with independent-particle optics (8 atoms, 160 k-points, 1 k-point for the optics, 21 empty bands): 7 s on 4 vCPUs (Intel Xeon).", "Together these used 7.0 vCPU-minutes."]}}